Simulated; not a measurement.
{"formula": "Cu4BiP10", "space_group": "R3m", "property": "electric field gradients and quadrupole couplings", "method": {"name": "r²SCAN", "program": "dft", "known_error": "In our tests on 74 crystals, 83 quadrupole couplings of various elements lay typically 10% from the measured ones, and within 25% four times in five, though small ones can be far off."}, "notes": ["Spin–orbit coupling is left out, which can move the gradients at and beside Bi. In our tests it moved some heavy elements' by next to nothing, and Bi's in Bi₂Se₃ by over half."], "caution": "Some of these results are doubtful; see the notes after them.", "values": {"sites": null}, "structure": {"cell": {"a": 7.329, "c": 17.776}, "sites": [["Cu", "3a", 0, 0, 0], ["Cu", "9b", 0.1531, 0.8469, 0.2082], ["Bi", "3a", 0, 0, 0.4432], ["P", "3a", 0, 0, 0.8729], ["P", "9b", 0.1618, 0.8382, 0.8306], ["P", "9b", 0.1636, 0.8364, 0.7075], ["P", "9b", 0.171, 0.829, 0.3329]], "relaxed_in": "r²SCAN", "starting_structure": "a calculated one, made by putting other elements into a structure from the Materials Project or the Crystallography Open Database and relaxing it with the learned potential PET-OMat"}, "ground_state": {"method": "r²SCAN", "program": "dft", "energy_above_hull_meV_per_atom": 23, "magnetic_order": "none"}, "notes_on_the_results": {"notes": ["The gradients are for atoms at rest. Vzz is the tensor's principal value of largest size, in 10²¹ V/m², and η its asymmetry. C_Q is the size of eQVzz/h, for ²⁰⁹Bi, which has spin 9/2 and Q = −422 mb (arXiv:2503.19488). A site's number counts its element's sites in the structure's order. None is given as a value, since a gradient at Bi didn't settle.", "The gradient at Bi didn't settle, since its Vzz of about −2.09 changes by 1.53 on a coarser mesh of k-points.", "Vzz at other sites: Cu1 −0.56, Cu2 +7.94, P1 −7.78, P2 −8.41 (with η = 0.83, so of unsure sign), P3 −7.56, P4 −7.14.", "At another element's site that isn't called unsure, a coarser mesh of k-points may change the gradient by up to a quarter, or by 0.04 × 10²¹ V/m² where it is small."]}, "run_times": {"this_property": ["r²SCAN single point with electric field gradients, 2 runs (15 atoms, 800 eV cutoff): 22 s (7×7×7 k-mesh) and 38 s (9×9×9 k-mesh) on 16 vCPUs (AMD EPYC)."]}}